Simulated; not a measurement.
{"formula": "HfNiCuIn", "space_group": "F-43m", "property": "plasma frequency and Fermi velocity", "method": {"name": "r²SCAN", "program": "The DFT code and BoltzTraP2 26.3.1", "known_error": "In our tests on 28 metals, its plasma frequencies missed the measured ones by 13% in the median and were mostly too high, most of all in the magnets Fe and FeSn, at 1.7 and 2.6 times the measured."}, "notes": ["BoltzTraP2 interpolated the bands from 120 irreducible k-points. The sums over the Fermi surface are at 300 K, without spin–orbit coupling. The plasma frequency is Drude's, unscreened. All electrons are taken to have one mean free path λ, which isn't calculated. Correlations that make electrons heavier are left out."], "values": {"plasma_frequency_eV": 3.92, "rms_fermi_velocity_1e5_m_per_s": 4.98, "resistivity_times_mean_free_path_1e-16_ohm_m2": 16.3}, "structure": {"cell": {"a": 6.284}, "sites": [["Hf", "4a", 0, 0, 0], ["Ni", "4c", 0.25, 0.25, 0.25], ["Cu", "4d", 0.75, 0.75, 0.75], ["In", "4b", 0.5, 0.5, 0.5]], "relaxed_in": "r²SCAN", "starting_structure": "a calculated one from the Alexandria database"}, "ground_state": {"method": "r²SCAN", "program": "dft", "energy_above_hull_meV_per_atom": 13, "magnetic_order": "none"}, "notes_on_the_results": {"notes": ["On their own k-mesh, these sums have 0.37 states per eV and atom at the Fermi level."]}, "run_times": {"this_property": ["r²SCAN single point with band energies, 3 runs (4 atoms, 9×9×9 k-mesh): from 9 s (bands at 120 k-points) to 18 s (bands at 320 k-points) on 4 vCPUs (AMD EPYC), summing to 37 s.", "BoltzTraP2, band interpolation and Boltzmann transport, 2 runs (4 atoms, 3 bands): 5 s (56 irreducible k-points) and 5 s (120 irreducible k-points) on 4 vCPUs (AMD EPYC).", "Together these used 3.1 vCPU-minutes."]}}